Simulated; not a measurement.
{"film": "amorphous ZrSiO₄", "guest": "Cd", "method": "Plane-wave PAW DFT in our DFT code, at Γ, in fixed periodic cells with one added atom of the guest. Many starts were proposed by a learned potential, and r²SCAN found every structure here, with a cutoff of 330 eV, coarse grids and a held total spin. Energies are single points at those structures, with a free spin and the program's search for lower electronic states, in r²SCAN, r²SCAN+rVV10 and PBEsol at 570 eV, and in HSE06 and DD-PBE0 at 510 eV. (The cutoffs are smooth, and the program's warnings quote their upper ends, 10% higher.) Another method may prefer another site, spin or path than r²SCAN's. DD-PBE0 is PBE0 with 1/ε∞ of exact exchange, here 0.3. A full shell with a wide gap was tested for a magnetic state only in r²SCAN. There is no spin–orbit coupling, and no thermal or zero-point term. A cell's highest filled and lowest empty Kohn–Sham levels are given where they lie at the guest, shifted for its images, which can put them outside the gap.", "cells": "The film is modelled by 6 periodic cells, with no surface, which were chosen from 8 for a low energy, a wide gap and few dangling bonds. First the learned potential PET-MAD-S 1.6 quenched them from the melt at a median rate of about 70 K/ps, with springs to keep hot anions from pairing. r²SCAN, in an earlier build of our DFT code, then aged each by keeping whichever of over 100 local disturbances lowered it, and r²SCAN+rVV10 relaxed it to zero stress. This record uses 2 of them.", "check_against_measurements": "We found no measured energy of solution or charge level to check these against. Ten ions' bonds in silica, two silicate glasses and As₂Se₃ were a mean of 3.7% from those in X-ray absorption, and mostly too long, which missed our mark of 3%. The measured ions have compensating charges nearby, which these lack, and six are in a glass of another composition.", "known_errors": "Cells scatter by a median 0.14 eV, and in 10 trials another seed's first search moved the stablest energy by a mean of 0.15 eV (each about 6% of a typical one), and at worst by 0.65 eV. In cells four times as large, 9 energies at charge +1 moved by a mean of 0.02 eV (about 1%), 16 at +2 by 0.10 eV (2%), and 10 at higher charges by 0.25 eV (5%), and at worst by 0.53 eV. About a tenth of charged sites have a potential that is centred away from the guest, and can be further off. VASP's r²SCAN, at the same structures, differed from 21 energies of solution by a mean of 0.04 eV (1.5%). A search twice as hard found a site over 0.1 eV lower for 16 of 81 charges, and ended that much higher for 3. Real films have rarer and deeper sites, and other defects, than a few small cells do, and their density may differ.", "film_alone": {"atoms_in_a_cell": {"O": 72, "Si": 18, "Zr": 18}, "density_g_per_cm3": 3.84, "r²SCAN_permittivity_at_Γ_as_a_median_of_three_cells": {"static": 10.43, "optical": 3.29}, "gap_at_Γ_eV": {"r²SCAN": 4.34, "r²SCAN+rVV10": 4.32, "PBEsol": 3.81, "HSE06": 5.51, "DD-PBE0": 6.78}}, "definitions": "An energy of solution is that of moving one atom from its own crystal (hcp Cd, relaxed in each semilocal method on a dense mesh), or from the vacuum, to the lowest site found in a cell. Any electrons go to or from the middle of that method's gap. A real contact sets another Fermi level, and each eV higher adds the charge × 1 eV, so a negative energy needn't mean that the metal dissolves. A charge is the whole cell's, and needn't be the guest's oxidation state. Its images are corrected by Kumagai and Oba's scheme. Charges from 0 to +2 were tried. A learned potential relaxed over 100 starts in a cell, in its voids and its bonds, and at each charge r²SCAN relaxed the lowest few and some others. In cell 1 r²SCAN also started from low sites found there for Ta, W and Ir. In cell 2 r²SCAN also started from low sites found there for Ca, Pb and Ag. The guest replaces no atom, so a slow reaction with the film could end lower. A charge has values only if r²SCAN leaves no loose electron, hole or spin in the film in at least half of the cells, though the film's own bonds may take up or give a pair of electrons. A level under 0 or over the gap lies in a band. Two of the film's atoms count as bonded up to 0.33 Å over their covalent radii's sum, unless both are Si, Ge, B or P and they share two or more N, O or C neighbours. A bond is listed as broken or made only if their distance also changes by over 0.5 Å, and a metal's contacts with metals, Si or Ge aren't listed.", "stablest_charge_at_mid-gap": {"r²SCAN": "+2", "r²SCAN+rVV10": "+2", "PBEsol": "+2", "HSE06": "+2", "DD-PBE0": "+2"}, "its_mean_energy_of_solution_eV": {"from_its_crystal": {"r²SCAN": -0.38, "r²SCAN+rVV10": -0.55, "PBEsol": -0.07}, "from_the_free_atom": {"r²SCAN": -1.45, "r²SCAN+rVV10": -1.88, "PBEsol": -1.27, "HSE06": -1.33, "DD-PBE0": -1.53}}, "mean_charge_levels_over_the_valence_edge_eV": {"r²SCAN": {"+2/0": 2.92}, "r²SCAN+rVV10": {"+2/0": 2.92}, "PBEsol": {"+2/0": 2.56}, "HSE06": {"+2/0": 3.71}, "DD-PBE0": {"+2/0": 4.43}}, "methods_agree_on": {"the_stablest_charge": true, "the_sign_from_its_crystal": true, "the_sign_from_the_free_atom": true}, "by_charge": {"0": {"mean_from_its_crystal_eV": {"r²SCAN": 1.13, "r²SCAN+rVV10": 0.96, "PBEsol": 1.25}, "mean_from_the_free_atom_eV": {"r²SCAN": 0.06, "r²SCAN+rVV10": -0.37, "PBEsol": 0.05, "HSE06": 0.58, "DD-PBE0": 0.55}, "r²SCAN_lowest_sites": {"cell 1": {"from_its_crystal_eV": 1.15, "film's_bonds_changed": {"broken": {"Zr–O": 1, "Si–O": 1}, "made": {"Zr–O": 4}}, "neighbours_Å": "O 2.32, O 2.40, Si 2.47, O 2.67", "guest's_Bader_charge_e": 0.8, "cell's_moment_μB": 0, "highest_filled_level": {"over_the_film's_valence_edge_eV": 1.0, "share_on_the_guest": 0.27}, "atoms_within_3.6_Å_of_the_guest_xyz": "O -1.90 -1.07 -0.79; O 0.93 -2.12 0.64; Si -0.32 1.67 1.79; O -1.52 1.94 -1.03; O 0.07 -1.08 -2.52; O 2.72 -0.43 -0.58; O 1.95 2.00 -0.66; Si 2.47 -1.58 0.61; Si -1.26 -1.90 -2.02; O -1.85 2.21 1.51; O 0.16 1.69 -2.87; Si -2.63 2.16 0.11; O 0.73 2.96 1.72; Si 1.39 2.43 -2.13; O -2.85 -0.79 1.99"}, "cell 2": {"from_its_crystal_eV": 1.1, "film's_bonds_changed": "none", "neighbours_Å": "none (the nearest is O at 2.72)", "guest's_Bader_charge_e": 0.17, "cell's_moment_μB": 0, "highest_filled_level": {"over_the_film's_valence_edge_eV": 2.7, "share_on_the_guest": 0.65}, "atoms_within_3.6_Å_of_the_guest_xyz": "O -1.20 0.99 -2.24; O -2.33 0.66 1.78; O -0.34 2.75 1.23; O 2.29 -2.10 0.51; O 1.30 2.03 -2.16; Si 1.51 -2.25 1.93; O 0.06 -2.87 1.71; O 1.56 -1.00 2.97; Si -0.07 1.92 -2.93; O 2.54 2.45 0.68"}}}, "+1": {"mean_from_its_crystal_eV": {"r²SCAN": 0.43, "r²SCAN+rVV10": 0.28, "PBEsol": 0.76}, "mean_from_the_free_atom_eV": {"r²SCAN": -0.64, "r²SCAN+rVV10": -1.05, "PBEsol": -0.44, "HSE06": -0.35, "DD-PBE0": -0.47}, "r²SCAN_lowest_sites": {"cell 1": {"from_its_crystal_eV": 0.62, "charge_correction_in_that_eV": 0.15, "film's_bonds_changed": {"made": {"Zr–O": 1}}, "neighbours_Å": "O 2.43, O 2.44", "guest's_Bader_charge_e": 0.84, "cell's_moment_μB": 1.0, "guest's_Hirshfeld_moment_μB": 0.57, "highest_filled_level": {"over_the_film's_valence_edge_eV": 2.56, "share_on_the_guest": 0.54}, "lowest_empty_level": {"over_the_film's_valence_edge_eV": 3.41, "share_on_the_guest": 0.51}, "atoms_within_3.6_Å_of_the_guest_xyz": "O 0.88 -1.69 -1.50; O -1.63 1.57 0.93; O 1.77 1.06 -1.87; O 2.02 -0.29 2.11; O -2.76 0.26 -1.10; O 0.07 1.30 2.93; O -2.00 -2.52 0.70; Si 0.84 -0.12 3.21; O -0.21 -1.33 3.08; Si -1.33 1.93 2.48; O 0.54 -3.35 0.39; Si 1.65 -2.90 -0.72"}, "cell 2": {"from_its_crystal_eV": 0.24, "charge_correction_in_that_eV": 0.16, "film's_bonds_changed": "none", "neighbours_Å": "O 2.29, O 2.40, O 2.62", "guest's_Bader_charge_e": 0.81, "cell's_moment_μB": 1.0, "guest's_Hirshfeld_moment_μB": 0.64, "highest_filled_level": {"over_the_film's_valence_edge_eV": 2.05, "share_on_the_guest": 0.61}, "lowest_empty_level": {"over_the_film's_valence_edge_eV": 3.33, "share_on_the_guest": 0.54}, "atoms_within_3.6_Å_of_the_guest_xyz": "O -0.14 1.98 1.15; O -0.90 0.26 -2.21; O -2.02 -0.02 1.66; O 1.52 1.33 -2.12; Si 0.18 1.23 -2.96; O 2.73 1.79 0.63; O 0.22 0.70 3.42; Zr -1.72 1.83 2.47"}}}, "+2": {"mean_from_its_crystal_eV": {"r²SCAN": -0.38, "r²SCAN+rVV10": -0.55, "PBEsol": -0.07}, "mean_from_the_free_atom_eV": {"r²SCAN": -1.45, "r²SCAN+rVV10": -1.88, "PBEsol": -1.27, "HSE06": -1.33, "DD-PBE0": -1.53}, "r²SCAN_lowest_sites": {"cell 1": {"from_its_crystal_eV": -0.36, "charge_correction_in_that_eV": 0.55, "film's_bonds_changed": {"broken": {"Zr–O": 1}, "made": {"Zr–O": 4}}, "neighbours_Å": "O 2.25, O 2.26, O 2.43, O 2.46, O 2.50, O 2.60", "guest's_Bader_charge_e": 1.39, "cell's_moment_μB": 0, "lowest_empty_level": {"over_the_film's_valence_edge_eV": 3.69, "share_on_the_guest": 0.32}, "atoms_within_3.6_Å_of_the_guest_xyz": "O -1.31 -1.76 -0.48; O -1.34 0.96 1.55; O 1.13 -0.04 2.15; O -1.11 1.37 -1.71; O 2.38 0.24 -0.72; O 0.76 -1.19 -2.18; Si 1.97 -0.12 -2.31; O -0.92 -1.50 2.67; O 1.34 1.31 -2.79; Zr -1.67 -2.73 1.23; Si -0.14 1.89 -2.97; Zr -0.86 -2.48 -2.36; Si 2.22 1.06 2.55"}, "cell 2": {"from_its_crystal_eV": -0.41, "charge_correction_in_that_eV": 0.68, "film's_bonds_changed": {"broken": {"Zr–O": 4}, "made": {"Zr–O": 4}}, "neighbours_Å": "O 2.22, O 2.29, O 2.40, O 2.42, O 2.50", "guest's_Bader_charge_e": 1.43, "cell's_moment_μB": 0, "atoms_within_3.6_Å_of_the_guest_xyz": "O -1.95 -0.96 -0.47; O 1.11 -1.01 -1.74; O -0.04 -1.28 2.03; O 1.87 0.42 1.48; O -0.28 2.10 1.32; O -1.38 1.52 -1.76; Zr 0.55 0.40 3.12; Si 2.16 -0.05 -2.55; Zr -2.48 -0.05 -2.35"}}}}, "run_times": ["the guest's starting places, by geometry alone, 2 runs: 6 to 7 s each on 4 vCPUs (AMD EPYC 9755).", "relaxations with a learned potential, and not DFT, 12 runs (109 atoms): 6 to 23 s each on one shared H100.", "relaxations at each charge, in r²SCAN at the searches' cutoff, in our DFT code, 2 runs (109 atoms): 58 to 63 s each on one H100.", "relaxations at each charge, in r²SCAN at the searches' cutoff, in our DFT code, 6 runs (109 atoms): 209 to 374 s each on 4 vCPUs (AMD EPYC 9755).", "single points in r²SCAN, then r²SCAN+rVV10, then PBEsol, with the search for lower states, in our DFT code, 8 runs (108 to 109 atoms): 109 to 289 s each on 8 vCPUs (AMD EPYC, AMD EPYC 9755).", "single points in HSE06, then DD-PBE0, with the search for lower states, in our DFT code, 2 runs (108 atoms): 16 to 18 s each on one H200.", "relaxations of the film with the guest taken out, in r²SCAN at the searches' cutoff, in our DFT code, 3 runs (108 atoms): 122 to 625 s each on 4 vCPUs (AMD EPYC 9755).", "single points in HSE06, then DD-PBE0, with the search for lower states, in our DFT code, 6 runs (109 atoms): 16 to 27 s each on one H100.", "single points in r²SCAN, with the search for lower states, in our DFT code (108 atoms): 79 s on 8 vCPUs (AMD EPYC 9755).", "the free atom in r²SCAN, in our DFT code (1 atoms): 21 s on 8 vCPUs (AMD EPYC).", "the free atom in r²SCAN+rVV10, in our DFT code (1 atoms): 33 s on 8 vCPUs (AMD EPYC).", "the free atom in PBEsol, in our DFT code (1 atoms): 8 s on 8 vCPUs (AMD EPYC).", "the free atom in HSE06, in our DFT code (1 atoms): 29 s on 8 vCPUs (AMD EPYC).", "the free atom in DD-PBE0, in our DFT code (1 atoms): 51 s on 8 vCPUs (AMD EPYC).", "the guest's own crystal, relaxed in r²SCAN, in our DFT code (2 atoms): 21 s on 8 vCPUs (AMD EPYC).", "the guest's own crystal, relaxed in r²SCAN+rVV10, in our DFT code (2 atoms): 26 s on 8 vCPUs (AMD EPYC).", "the guest's own crystal, relaxed in PBEsol, in our DFT code (2 atoms): 16 s on 8 vCPUs (AMD EPYC)."]}